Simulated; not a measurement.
{"formula": "CdGaPS", "space_group": "R3m", "property": "shifts of the vibrations at Γ with pressure", "method": {"name": "harmonic modes at Γ, from force constants by perturbation theory in r²SCAN, in cells with 2% less and more volume, with the shape and atoms relaxed", "program": "The DFT code, with our own scripts for the modes and their slopes", "known_error": "In our tests on 14 insulators without moments, half of 62 measured slopes, all under 10 cm⁻¹ per GPa, were met within 0.4, and nine in ten within 1.1."}, "notes": ["A Grüneisen parameter is −d ln ν/d ln V, and a slope is that times the frequency over the bulk modulus, both at zero pressure and 0 K.", "In our tests, two codes' Grüneisen parameters differed by up to 0.15 for lines above 170 cm⁻¹, and mostly by up to 0.4 for those from 90 to 150, and none under 90 was compared. For a line near 90 cm⁻¹ that pressure softens fast, they were −5.9 and −4.4.", "Polar modes are taken at their transverse frequencies.", "The remaining notes are on the crystal's structure and ground state.", "The gap in r²SCAN is typically 20 to 30% too narrow, by our tests."], "values": {"highest_mode_slope_cm-1_per_GPa": 6.1, "highest_mode_gruneisen_parameter": 1.28, "least_gruneisen_parameter_of_modes_from_50_cm-1": -1.6, "modes": [{"frequency_cm-1": 59, "symmetry": "E", "allowed_in": "Raman and infrared", "gruneisen_parameter": -1.6, "slope_cm-1_per_GPa": -1.3, "kinetic_energy_and_motion": "Ga 42%, Cd 37%, P 17%"}, {"frequency_cm-1": 182, "symmetry": "A1", "allowed_in": "Raman and infrared", "gruneisen_parameter": 1.16, "slope_cm-1_per_GPa": 2.9, "kinetic_energy_and_motion": "Cd 49%, Ga 42%"}, {"frequency_cm-1": 241, "symmetry": "E", "allowed_in": "Raman and infrared", "gruneisen_parameter": 1.32, "slope_cm-1_per_GPa": 4.4, "kinetic_energy_and_motion": "S 82%, Cd 17%"}, {"frequency_cm-1": 308, "symmetry": "A1", "allowed_in": "Raman and infrared", "gruneisen_parameter": 1.4, "slope_cm-1_per_GPa": 6.0, "kinetic_energy_and_motion": "S 37%, P 31%, Ga 29%; stretches Ga–S"}, {"frequency_cm-1": 340, "symmetry": "E", "allowed_in": "Raman and infrared", "gruneisen_parameter": 1.53, "slope_cm-1_per_GPa": 7.2, "kinetic_energy_and_motion": "P 71%, Ga 29%; stretches Ga–P"}, {"frequency_cm-1": 342, "symmetry": "A1", "allowed_in": "Raman and infrared", "gruneisen_parameter": 1.28, "slope_cm-1_per_GPa": 6.1, "kinetic_energy_and_motion": "P 56%, S 42%"}], "bulk_modulus_GPa": 72, "percent_change_of_axes_for_1_percent_of_volume": {"a": 0.37, "c": 0.27}}, "structure": {"cell": {"a": 3.949, "c": 19.997}, "sites": [["Cd", "3a", 0, 0, 0], ["Ga", "3a", 0, 0, 0.4949], ["P", "3a", 0, 0, 0.1261], ["S", "3a", 0, 0, 0.6112]], "relaxed_in": "r²SCAN", "starting_structure": "a calculated one, made by putting other elements into a structure from the Materials Project or the Crystallography Open Database and relaxing it with the learned potential PET-OMat"}, "ground_state": {"method": "r²SCAN", "program": "dft", "energy_above_hull_meV_per_atom": 39, "magnetic_order": "none"}, "notes_on_the_results": {"notes": ["A separate calculation of its harmonic spectrum, by frozen waves, found no imaginary mode at its own wavevectors."]}, "run_times": {"this_property": ["r²SCAN relaxation in a fixed cell, 5 runs (4 atoms, 500 k-points): from 5 s (1 step) to 16 s (4 steps) on 4 vCPUs (AMD EPYC), summing to 47 s.", "r²SCAN DFPT Γ-point phonons with their ground state, 3 runs (4 atoms, 196 k-points): 16 s each on 4 vCPUs (AMD EPYC), summing to 48 s.", "Together these used 6.3 vCPU-minutes."]}}